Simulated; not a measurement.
{"formula": "YOF", "space_group": "R-3m", "property": "a dopant's or impurity's charge states, levels and formation energy", "of": {"defect": "Rh on Y's site"}, "series": ["Guests on Y's site in YOF (R-3m)", "Rh on Y's site in different crystals"], "results": {"r²SCAN": {"method": {"name": "r²SCAN supercell at one k-point, searched from several starting structures in PBEsol, corrected for its size, and set against HSE06's band edges", "program": "VASP 6.6.1 for the supercells and the alignment of the band edges, and our DFT code for the host's permittivities, gap in HSE06 and competing phases, with our own scripts for the search, the relaxations and the size correction", "known_error": "As it's run here, against 33 measured levels of 4d and 5d metals on a site (21 in Si or Ge), this method was 0.18 eV off on average, or 14% of the gap (35% at worst), and mostly too high, where guessing mid-gap is 26% off. Any that it didn't find in the gap (5) count as at its edge. That passed our mark. The tests of the method as it's run here weren't blind: the calculation, and our rules for which values count, were refined after results on those cases had been seen, though nothing was fitted to them. Formation energies were checked only for 8 interstitial 3d metals in Si, and were 0.43 eV (16%) from measured ones on average, and mostly too low.", "formation_energies": "They are VASP's, all lowered by 0.08 eV, which is our DFT code's difference from it on single points at a charge of −1, each with its own elements. That is because VASP's PAW files here are lighter. At a charge of +3 the shifted energy still lies about 0.15 eV above our DFT code's."}, "values": {"host_band_gap_in_HSE06_eV": 6.64, "stable_charges": [3, 2, 1, 0, -1, -2, -3, -4], "transition_levels": [{"charges": "+3/+2", "above_valence_band_eV": 0.36, "below_conduction_band_eV": 6.28}, {"charges": "+2/+1", "above_valence_band_eV": 1.75, "below_conduction_band_eV": 4.89}, {"charges": "+1/0", "above_valence_band_eV": 2.25, "below_conduction_band_eV": 4.38}, {"charges": "0/-1", "above_valence_band_eV": 2.92, "below_conduction_band_eV": 3.72}, {"charges": "-1/-2", "above_valence_band_eV": 3.76, "below_conduction_band_eV": 2.88}, {"charges": "-2/-3", "above_valence_band_eV": 5.73, "below_conduction_band_eV": 0.91}, {"charges": "-3/-4", "above_valence_band_eV": 5.96, "below_conduction_band_eV": 0.68}], "formation_energy_with_fermi_level_at_valence_band_top_eV": {"+4": -0.8, "+3": -1.68, "+2": -1.31, "+1": 0.43, "0": 2.69, "-1": 5.6, "-2": 9.36, "-3": 15.09, "-4": 21.05}, "formation_energy_with_fermi_level_in_mid_gap_eV": 2.28, "growth_for_these_energies": {"favours_the_defect": "most", "chemical_potentials_from_elements_at_0_K_eV": {"Rh": 0.0, "Y": -7.6}, "in_equilibrium_with": ["solid YRhO₃ from the Materials Project", "solid Y₃O₂F₅ (structure by analogy)"]}, "unpaired_electrons": {"+3": 1, "+2": 0, "+1": 1, "0": 2, "-1": 1, "-2": 0, "-3": 1, "-4": 0}, "capture_of_a_carrier": {"charge_before": 0, "captures": "electron", "zero_phonon_line_eV": 3.72, "relaxation_energy_eV": 1.86, "mean_phonon_energy_meV": 44, "huang_rhys_factor": null, "classical_barrier_to_nonradiative_capture_eV": 0.47, "emission_peak_if_radiative_eV": 1.86, "emission_width_at_300_K_eV": 0.81}}, "bader_charges": {"method": "Bader's partition of r²SCAN's density in our DFT code, on VASP's structures and spins, in units of e. They are usually much smaller than formal charges.", "by_the_cell's_charge": {"+3": {"guest": 1.99, "atom_that_it_replaces": 2.29, "nearest_neighbours": [{"element": "O", "count": 4, "mean_charge": -0.95, "in_the_perfect_crystal": -1.44}, {"element": "F", "count": 1, "mean_charge": -0.73, "in_the_perfect_crystal": -0.85}]}, "+2": {"guest": 1.81, "atom_that_it_replaces": 2.29, "nearest_neighbours": [{"element": "O", "count": 4, "mean_charge": -1.06, "in_the_perfect_crystal": -1.44}, {"element": "F", "count": 1, "mean_charge": -0.77, "in_the_perfect_crystal": -0.85}]}, "+1": {"guest": 1.62, "atom_that_it_replaces": 2.29, "nearest_neighbours": [{"element": "O", "count": 4, "mean_charge": -1.17, "in_the_perfect_crystal": -1.44}, {"element": "F", "count": 1, "mean_charge": -0.79, "in_the_perfect_crystal": -0.85}]}, "0": {"guest": 1.4, "atom_that_it_replaces": 2.29, "nearest_neighbours": [{"element": "O", "count": 4, "mean_charge": -1.27, "in_the_perfect_crystal": -1.44}, {"element": "F", "count": 1, "mean_charge": -0.81, "in_the_perfect_crystal": -0.85}]}, "−1": {"guest": 0.95, "atom_that_it_replaces": 2.29, "nearest_neighbours": [{"element": "O", "count": 3, "mean_charge": -1.29, "in_the_perfect_crystal": -1.44}, {"element": "F", "count": 1, "mean_charge": -0.79, "in_the_perfect_crystal": -0.85}]}, "−2": {"guest": 0.49, "atom_that_it_replaces": 2.29, "nearest_neighbours": [{"element": "O", "count": 3, "mean_charge": -1.32, "in_the_perfect_crystal": -1.44}, {"element": "F", "count": 1, "mean_charge": -0.8, "in_the_perfect_crystal": -0.85}]}, "−3": {"guest": 0.07, "atom_that_it_replaces": 2.29, "nearest_neighbours": [{"element": "O", "count": 3, "mean_charge": -1.36, "in_the_perfect_crystal": -1.44}, {"element": "F", "count": 1, "mean_charge": -0.84, "in_the_perfect_crystal": -0.85}]}, "−4": {"guest": -0.44, "atom_that_it_replaces": 2.29, "nearest_neighbours": [{"element": "O", "count": 2, "mean_charge": -1.36, "in_the_perfect_crystal": -1.44}]}}}, "second_code": {"method": "Our DFT code repeated the stable states in r²SCAN as single points on VASP's structures and spins, with its own PAW files and its own energies of the elements. It then searched each for a lower electronic state, with the spin free and the atoms held. The structures, the band edges, any change in a larger supercell and any hydrogen-like estimate are taken from the first calculation, so those aren't checked.", "levels_above_valence_band": {"(+3/+2)": {"VASP_eV": 0.36, "dft_eV": 0.43, "difference_as_percent_of_the_gap": 1.0}, "(+2/+1)": {"VASP_eV": 1.75, "dft_eV": 1.82, "difference_as_percent_of_the_gap": 1.2}, "(+1/0)": {"VASP_eV": 2.25, "dft_eV": 2.29, "difference_as_percent_of_the_gap": 0.6}, "(0/−1)": {"VASP_eV": 2.92, "dft_eV": 2.89, "difference_as_percent_of_the_gap": -0.4}, "(−1/−2)": {"VASP_eV": 3.76, "dft_eV": 3.76, "difference_as_percent_of_the_gap": 0.1}, "(−2/−3)": {"VASP_eV": 5.73, "dft_eV": 5.69, "difference_as_percent_of_the_gap": -0.7}, "(−3/−4)": {"VASP_eV": 5.96, "dft_eV": 5.95, "difference_as_percent_of_the_gap": -0.2}}, "formation_energy_from_the_elements_in_mid_gap": {"VASP_eV": 9.96, "dft_eV": 9.88, "difference_as_percent": -0.8}, "search_by_charge": {"+3": "It found no state more than 0.05 eV lower.", "+2": "It found no state more than 0.05 eV lower.", "+1": "It found no state more than 0.05 eV lower.", "0": "It found no state more than 0.05 eV lower.", "−1": "It found no state more than 0.05 eV lower.", "−2": "It found no state more than 0.05 eV lower.", "−3": "It found no state more than 0.05 eV lower.", "−4": "It found no state more than 0.05 eV lower."}}, "g0w0": {"method": "Our DFT code ran G₀W₀ from r²SCAN, without spin–orbit coupling, on the host's own cell, with a k-mesh of 8×8×4, and on the defect's closed shells, with the supercell's 66 sites and one k-point. A closed shell's quasiparticle gives the level with the atoms held, and our own code corrects that for the cell's size, taking its charge as a point. VASP's energy of the relaxation that follows is added where an electron leaves, and subtracted where one arrives. A level that takes several electrons at once is the mean of its steps. These levels weren't converged in the cell's size or checked against measurements, and a d or f level can depend strongly on the functional from which G₀W₀ starts.", "host's_gap_eV": 7.62, "levels": {"(+3/+2)": {"r²SCAN's_level_as_percent_of_HSE06's_gap": 5, "no_value_in_G₀W₀": "Some of the charge went to a band."}, "(+2/+1)": {"r²SCAN's_level_as_percent_of_HSE06's_gap": 26, "G₀W₀'s_level_above_its_valence_band_eV": 1.99, "as_percent_of_its_gap": 26, "steps": [{"from_charge": 2, "to_charge": 1, "G₀W₀'s_level_with_the_atoms_held_eV": 3.39}]}, "(−1/−2)": {"r²SCAN's_level_as_percent_of_HSE06's_gap": 57, "G₀W₀'s_level_above_its_valence_band_eV": 4.32, "as_percent_of_its_gap": 57, "steps": [{"from_charge": -2, "to_charge": -1, "G₀W₀'s_level_with_the_atoms_held_eV": 3.19, "r²SCAN's_relaxation_energy_eV": 1.13}]}, "(−2/−3)": {"r²SCAN's_level_as_percent_of_HSE06's_gap": 86, "G₀W₀'s_level_above_its_valence_band_eV": 6.36, "as_percent_of_its_gap": 84, "steps": [{"from_charge": -2, "to_charge": -3, "G₀W₀'s_level_with_the_atoms_held_eV": 7.77}]}, "(−3/−4)": {"r²SCAN's_level_as_percent_of_HSE06's_gap": 90, "G₀W₀'s_level_above_its_valence_band_eV": 6.57, "as_percent_of_its_gap": 86, "steps": [{"from_charge": -4, "to_charge": -3, "G₀W₀'s_level_with_the_atoms_held_eV": 5.01}]}}}}, "HSE06": {"method": {"name": "HSE06 supercell at one k-point, with the atoms relaxed from where r²SCAN left them after a search in PBEsol, and also from where the other hybrid did, and corrected for its size", "program": "Our DFT code, after the semilocal runs in VASP 6.6.1, with our own scripts for the search, the relaxations and the size correction", "known_error": "As it's run here, against 33 measured levels of 4d and 5d metals on a site (21 in Si or Ge), this method was 0.12 eV off on average, or 10% of the gap (32% at worst), and mostly too high, where guessing mid-gap is 26% off. Any that it didn't find in the gap (6) count as at its edge. That passed our mark. The tests of the method as it's run here weren't blind: the calculation, and our rules for which values count, were refined after results on those cases had been seen, though nothing was fitted to them."}, "values": {"host_band_gap_eV": 6.64, "stable_charges": [3, 2, 1, 0, -1, -2, -3, -4], "transition_levels": [{"charges": "+3/+2", "above_valence_band_eV": 0.14, "below_conduction_band_eV": 6.5}, {"charges": "+2/+1", "above_valence_band_eV": 1.72, "below_conduction_band_eV": 4.92}, {"charges": "+1/0", "below_conduction_band_eV": 4.52}, {"charges": "0/-1", "above_valence_band_eV": 2.71, "below_conduction_band_eV": 3.93}, {"charges": "-1/-2", "above_valence_band_eV": 3.74, "below_conduction_band_eV": 2.9}, {"charges": "-2/-3", "above_valence_band_eV": 5.82, "below_conduction_band_eV": 0.82}, {"charges": "-3/-4", "above_valence_band_eV": 6.03, "below_conduction_band_eV": 0.61}], "capture_of_a_carrier": {"charge_before": -2, "captures": "hole", "zero_phonon_line_eV": 3.74, "relaxation_energy_eV": 1.25, "mean_phonon_energy_meV": 60, "huang_rhys_factor": 20.9, "classical_barrier_to_nonradiative_capture_eV": 1.25, "emission_peak_if_radiative_eV": 2.5, "emission_width_at_300_K_eV": 0.71}}}, "DD-RSH-CAM": {"method": {"name": "DD-RSH-CAM supercell at one k-point, with the atoms relaxed from where r²SCAN left them after a search in PBEsol, and corrected for its size", "program": "Our DFT code, after the semilocal runs in VASP 6.6.1, with our own scripts for the search, the relaxations and the size correction", "known_error": "As it's run here, against 31 measured levels of 4d and 5d metals on a site (21 in Si or Ge), this method was 0.17 eV off on average, or 13% of the gap (32% at worst), and mostly too high, where guessing mid-gap is 25% off. Any that it didn't find in the gap (6) count as at its edge. That passed our mark. It gave no value for 2 more. The tests of the method as it's run here weren't blind: the calculation, and our rules for which values count, were refined after results on those cases had been seen, though nothing was fitted to them."}, "values": {"host_band_gap_eV": 8.52, "stable_charges": [3, 2, 1, 0, -1, -2, -3, -4], "further_charges_may_be_stable": true, "transition_levels": [{"charges": "+3/+2", "above_valence_band_eV": 1.14, "below_conduction_band_eV": 7.39}, {"charges": "+2/+1", "above_valence_band_eV": 2.62, "below_conduction_band_eV": 5.9}, {"charges": "+1/0", "above_valence_band_eV": 2.95, "below_conduction_band_eV": 5.58}, {"charges": "0/-1", "above_valence_band_eV": 3.72, "below_conduction_band_eV": 4.8}, {"charges": "-1/-2", "above_valence_band_eV": 5.14, "below_conduction_band_eV": 3.38}, {"charges": "-2/-3", "above_valence_band_eV": 7.04, "below_conduction_band_eV": 1.48}, {"charges": "-3/-4", "above_valence_band_eV": 7.66, "below_conduction_band_eV": 0.86}], "capture_of_a_carrier": {"charge_before": 0, "captures": "electron", "zero_phonon_line_eV": 4.8, "mean_phonon_energy_meV": 52, "huang_rhys_factor": null, "classical_barrier_to_nonradiative_capture_eV": 0.88, "emission_peak_if_radiative_eV": 2.71, "emission_width_at_300_K_eV": 0.89}}}}, "formation_energy_from_the_elements_in_mid_gap": {"about": "The guest comes from its element at 0 K, and any atom that it replaces returns to its own, so no compound limits their chemical potentials. The Fermi level is in the middle of HSE06's gap, and each method has its own lowest charge there. The elements have r²SCAN's structures and magnetic orders in each method, but for weak moments and moves worth under 0.05 eV, and any change that r²SCAN found in a larger supercell is added in each. Unless it's noted otherwise, the r²SCAN and rev-vdW-DF2 values are VASP's, shifted by our DFT code's difference from it on single points in r²SCAN. The HSE06 value comes from the same code and supercells as its levels, with no dispersion forces. The rev-vdW-DF2 value comes from single points in VASP on r²SCAN's structures and spins, at each charge within 0.5 eV of the lowest in r²SCAN. HSE06's and rev-vdW-DF2's formation energies haven't been checked against measurements. HSE06's value rests on elemental Rh and Y, and a hybrid is poorly suited to a metal with partly filled d bands.", "r²SCAN": {"program": "VASP, shifted towards our DFT code", "charge": -1, "energy_eV": 9.88}, "HSE06": {"program": "our DFT code", "charge": -1, "energy_eV": 9.22, "by_charge_with_fermi_level_at_valence_band_top_eV": {"+3": 5.85, "+2": 6.0, "+1": 7.71, "0": 9.83, "−1": 12.54, "−2": 16.28, "−3": 22.1, "−4": 28.13}}, "rev-vdW-DF2": {"program": "VASP, shifted towards our DFT code", "charge": -1, "energy_eV": 9.85}, "agreement": {"on_the_sign": "they agree", "spread_eV": 0.66, "spread_as_percent_of_the_mean_size": 7}}, "explaining_quantities": {"about": "These are for the first supercell, and the charges that came out stable, except those whose energy is only an estimate. Each functional relaxes from the last one's structure, and stops once it's predicted to gain under 8 meV more (16 in r²SCAN, after its first step), so distances may be a few hundredths of an Å off its own minimum, or still the last one's. One k-point can split bonds that should be equal, by as much as 6% for a soft centre in a narrow gap, and so a splitting of that size doesn't show a real distortion. A guest's move off its site may be false too. Orbitals are Kohn–Sham ones at the supercell's one k-point, which misses the band edges, and count from that functional's own valence-band top with no correction for the cell's charge, so they aren't transition levels. The nearest atoms needn't all be bonded.", "host_band_edges_on_r²SCAN's_structure_with_the_mean_potentials_aligned": {"r²SCAN": {"valence_band_top_eV": 0.0, "conduction_band_bottom_eV": 5.5}, "HSE06": {"valence_band_top_eV": -0.74, "conduction_band_bottom_eV": 5.89}}, "host_static_permittivity_in_r²SCAN_principal_values": [11.8, 12.6, 12.6], "r²SCAN": {"moments_and_shares": "within VASP's atomic spheres", "nearest_atoms_of_the_replaced_atom_Å": {"O": [2.26, 2.26, 2.26, 2.27], "F": [2.42, 2.43, 2.43, 2.43]}, "by_charge": {"+3": {"nearest_atoms_Å": {"O": [1.76, 1.8, 1.81, 1.96], "F": [2.84, 2.93, 3.02]}, "guest_off_its_site_Å": 0.27, "largest_move_of_a_host_atom_Å": 0.6, "the_cell's_moment_μB": 1, "moment_on_the_guest_μB": 0.48, "highest_filled_orbital": {"eV": -0.03, "percent_on_the_guest": 1}, "lowest_empty_orbital": {"eV": 0.22, "percent_on_the_guest": 48}}, "+2": {"nearest_atoms_Å": {"O": [1.84, 1.84, 1.85, 1.98], "F": [2.19, 2.91, 2.93, 2.94]}, "guest_off_its_site_Å": 0.28, "largest_move_of_a_host_atom_Å": 0.51, "the_cell's_moment_μB": 0, "highest_filled_orbital": {"eV": 0.22, "percent_on_the_guest": 53}, "lowest_empty_orbital": {"eV": 1.79, "percent_on_the_guest": 56}}, "+1": {"nearest_atoms_Å": {"O": [1.92, 1.96, 1.99, 1.99], "F": [2.25, 2.59, 2.94, 3.02]}, "guest_off_its_site_Å": 0.26, "largest_move_of_a_host_atom_Å": 0.44, "the_cell's_moment_μB": 1, "moment_on_the_guest_μB": 0.64, "highest_filled_orbital": {"eV": 1.05, "percent_on_the_guest": 52}, "lowest_empty_orbital": {"eV": 2.25, "percent_on_the_guest": 60}}, "0": {"no_atom_moved_in_this_functional": true, "nearest_atoms_Å": {"O": [2.0, 2.11], "F": [2.28, 2.83, 2.83, 2.85]}, "guest_off_its_site_Å": 0.22, "largest_move_of_a_host_atom_Å": 0.36, "the_cell's_moment_μB": 2, "moment_on_the_guest_μB": 1.49, "highest_filled_orbital": {"eV": 1.25, "percent_on_the_guest": 74}, "lowest_empty_orbital": {"eV": 2.87, "percent_on_the_guest": 62}}, "-1": {"nearest_atoms_Å": {"O": [1.97, 1.97, 2.02], "Y": [3.05, 3.06, 3.19, 3.19]}, "guest_off_its_site_Å": 1.0, "largest_move_of_a_host_atom_Å": 0.23, "the_cell's_moment_μB": 1, "moment_on_the_guest_μB": 0.83, "highest_filled_orbital": {"eV": 1.88, "percent_on_the_guest": 71}, "lowest_empty_orbital": {"eV": 2.82, "percent_on_the_guest": 78}}, "-2": {"nearest_atoms_Å": {"O": [2.03, 2.05, 2.05], "Y": [2.92, 2.93, 3.01, 3.02]}, "guest_off_its_site_Å": 1.19, "largest_move_of_a_host_atom_Å": 0.24, "the_cell's_moment_μB": 0, "highest_filled_orbital": {"eV": 2.49, "percent_on_the_guest": 80}, "lowest_empty_orbital": {"eV": 5.1, "percent_on_the_guest": 66}}, "-3": {"nearest_atoms_Å": {"O": [2.28], "F": [2.5], "Y": [2.83, 2.87, 2.98, 3.0]}, "guest_off_its_site_Å": 1.18, "largest_move_of_a_host_atom_Å": 0.46, "the_cell's_moment_μB": 1, "moment_on_the_guest_μB": 0.89, "highest_filled_orbital": {"eV": 3.55, "percent_on_the_guest": 70}, "lowest_empty_orbital": {"eV": 5.34, "percent_on_the_guest": 69}}, "-4": {"nearest_atoms_Å": {"O": [2.07, 2.71], "Y": [2.8, 2.84, 2.88, 2.88], "F": [3.04]}, "guest_off_its_site_Å": 1.2, "largest_move_of_a_host_atom_Å": 1.29, "the_cell's_moment_μB": 0, "highest_filled_orbital": {"eV": 3.49, "percent_on_the_guest": 76}, "lowest_empty_orbital": {"eV": 5.73, "percent_on_the_guest": 5}}}}, "HSE06": {"moments_and_shares": "Hirshfeld's and Voronoi's, in our DFT code", "nearest_atoms_of_the_replaced_atom_Å": {"O": [2.26, 2.26, 2.26, 2.26], "F": [2.43, 2.43, 2.43, 2.43]}, "by_charge": {"+3": {"nearest_atoms_Å": {"O": [1.73, 1.78, 1.78, 1.93], "F": [2.86, 2.94, 3.03]}, "guest_off_its_site_Å": 0.26, "largest_move_of_a_host_atom_Å": 0.61, "the_cell's_moment_μB": 1, "moment_on_the_guest_μB": 0.49, "highest_filled_orbital": {"eV": -0.02, "percent_on_the_guest": 0}, "lowest_empty_orbital": {"eV": 1.46, "percent_on_the_guest": 42}}, "+2": {"nearest_atoms_Å": {"O": [1.81, 1.81, 1.81, 1.95], "F": [2.19, 2.92, 2.94, 2.96]}, "guest_off_its_site_Å": 0.29, "largest_move_of_a_host_atom_Å": 0.53, "the_cell's_moment_μB": 0, "highest_filled_orbital": {"eV": 0.05, "percent_on_the_guest": 40}, "lowest_empty_orbital": {"eV": 3.34, "percent_on_the_guest": 47}}, "+1": {"nearest_atoms_Å": {"O": [1.89, 1.94, 1.96, 1.97], "F": [2.27, 2.6, 2.97, 3.03]}, "guest_off_its_site_Å": 0.27, "largest_move_of_a_host_atom_Å": 0.44, "the_cell's_moment_μB": 1, "moment_on_the_guest_μB": 0.64, "highest_filled_orbital": {"eV": 1.0, "percent_on_the_guest": 41}, "lowest_empty_orbital": {"eV": 3.69, "percent_on_the_guest": 52}}, "0": {"nearest_atoms_Å": {"O": [1.97, 2.11], "F": [2.29, 2.83, 2.83, 2.84]}, "guest_off_its_site_Å": 0.22, "largest_move_of_a_host_atom_Å": 0.36, "the_cell's_moment_μB": 2, "moment_on_the_guest_μB": 1.5, "highest_filled_orbital": {"eV": 1.01, "percent_on_the_guest": 43}, "lowest_empty_orbital": {"eV": 4.29, "percent_on_the_guest": 66}}, "-1": {"nearest_atoms_Å": {"O": [1.97, 1.97, 2.01], "Y": [3.05, 3.06, 3.19, 3.19]}, "guest_off_its_site_Å": 0.97, "largest_move_of_a_host_atom_Å": 0.24, "the_cell's_moment_μB": 1, "moment_on_the_guest_μB": 0.83, "highest_filled_orbital": {"eV": 1.59, "percent_on_the_guest": 61}, "lowest_empty_orbital": {"eV": 4.36, "percent_on_the_guest": 74}}, "-2": {"nearest_atoms_Å": {"O": [2.03, 2.05, 2.05], "Y": [2.91, 2.91, 3.0, 3.01]}, "guest_off_its_site_Å": 1.19, "largest_move_of_a_host_atom_Å": 0.26, "the_cell's_moment_μB": 0, "highest_filled_orbital": {"eV": 2.35, "percent_on_the_guest": 78}, "lowest_empty_orbital": {"eV": 6.62, "percent_on_the_guest": 50}}, "-3": {"nearest_atoms_Å": {"O": [2.28], "F": [2.51], "Y": [2.82, 2.86, 2.99, 3.01]}, "guest_off_its_site_Å": 1.17, "largest_move_of_a_host_atom_Å": 0.46, "the_cell's_moment_μB": 1, "moment_on_the_guest_μB": 0.84, "highest_filled_orbital": {"eV": 3.67, "percent_on_the_guest": 61}, "lowest_empty_orbital": {"eV": 6.73, "percent_on_the_guest": 30}}, "-4": {"nearest_atoms_Å": {"O": [2.71], "Y": [2.78, 2.82, 2.85, 2.86], "F": [3.03]}, "guest_off_its_site_Å": 1.22, "largest_move_of_a_host_atom_Å": 1.29, "the_cell's_moment_μB": 0, "highest_filled_orbital": {"eV": 3.69, "percent_on_the_guest": 62}, "lowest_empty_orbital": {"eV": 6.81, "percent_on_the_guest": 9}}}}, "DD-RSH-CAM": {"moments_and_shares": "Hirshfeld's and Voronoi's, in our DFT code", "nearest_atoms_of_the_replaced_atom_Å": {"O": [2.26, 2.26, 2.26, 2.26], "F": [2.43, 2.43, 2.43, 2.43]}, "by_charge": {"+4": {"is_settled": false, "nearest_atoms_Å": {"O": [1.86, 1.89, 1.93, 1.94], "F": [2.0, 2.0, 2.95, 3.0]}, "guest_off_its_site_Å": 0.61, "largest_move_of_a_host_atom_Å": 1.49, "the_cell's_moment_μB": 2, "moment_on_the_guest_μB": 0.79, "highest_filled_orbital": {"eV": -0.03, "percent_on_the_guest": 0}, "lowest_empty_orbital": {"eV": 4.21, "percent_on_the_guest": 24}}, "+3": {"nearest_atoms_Å": {"O": [1.73, 1.76, 1.76, 1.93], "F": [2.08, 2.9, 2.95, 3.01]}, "guest_off_its_site_Å": 0.25, "largest_move_of_a_host_atom_Å": 0.66, "the_cell's_moment_μB": 1, "moment_on_the_guest_μB": 0.27, "highest_filled_orbital": {"eV": -0.03, "percent_on_the_guest": 0}, "lowest_empty_orbital": {"eV": 3.87, "percent_on_the_guest": 22}}, "+2": {"nearest_atoms_Å": {"O": [1.79, 1.8, 1.8, 1.93], "F": [2.18, 2.96, 2.98, 2.99]}, "guest_off_its_site_Å": 0.31, "largest_move_of_a_host_atom_Å": 0.56, "the_cell's_moment_μB": 0, "highest_filled_orbital": {"eV": -0.06, "percent_on_the_guest": 0}, "lowest_empty_orbital": {"eV": 5.37, "percent_on_the_guest": 48}}, "+1": {"nearest_atoms_Å": {"O": [1.87, 1.93, 1.94, 1.96], "F": [2.28, 2.64, 3.01, 3.06]}, "guest_off_its_site_Å": 0.3, "largest_move_of_a_host_atom_Å": 0.46, "the_cell's_moment_μB": 1, "moment_on_the_guest_μB": 0.69, "highest_filled_orbital": {"eV": 0.71, "percent_on_the_guest": 34}, "lowest_empty_orbital": {"eV": 5.76, "percent_on_the_guest": 51}}, "0": {"nearest_atoms_Å": {"O": [1.95, 2.11], "F": [2.28, 2.83, 2.84, 2.85]}, "guest_off_its_site_Å": 0.23, "largest_move_of_a_host_atom_Å": 0.37, "the_cell's_moment_μB": 2, "moment_on_the_guest_μB": 1.63, "highest_filled_orbital": {"eV": 0.74, "percent_on_the_guest": 33}, "lowest_empty_orbital": {"eV": 6.21, "percent_on_the_guest": 54}}, "-1": {"nearest_atoms_Å": {"O": [1.97, 1.98, 2.0], "Y": [3.07, 3.08, 3.19, 3.2]}, "guest_off_its_site_Å": 0.96, "largest_move_of_a_host_atom_Å": 0.27, "the_cell's_moment_μB": 1, "moment_on_the_guest_μB": 0.88, "highest_filled_orbital": {"eV": 1.3, "percent_on_the_guest": 57}, "lowest_empty_orbital": {"eV": 7.02, "percent_on_the_guest": 74}}, "-2": {"nearest_atoms_Å": {"O": [2.04], "Y": [2.92, 2.93, 3.01, 3.01]}, "guest_off_its_site_Å": 1.19, "largest_move_of_a_host_atom_Å": 0.3, "the_cell's_moment_μB": 0, "highest_filled_orbital": {"eV": 2.67, "percent_on_the_guest": 80}, "lowest_empty_orbital": {"eV": 8.73, "percent_on_the_guest": 3}}, "-3": {"nearest_atoms_Å": {"O": [2.13, 2.3], "F": [2.5], "Y": [2.84, 2.88, 3.0, 3.02]}, "guest_off_its_site_Å": 1.14, "largest_move_of_a_host_atom_Å": 0.47, "the_cell's_moment_μB": 1, "moment_on_the_guest_μB": 0.95, "highest_filled_orbital": {"eV": 3.85, "percent_on_the_guest": 73}, "lowest_empty_orbital": {"eV": 8.7, "percent_on_the_guest": 7}}, "-4": {"nearest_atoms_Å": {"O": [2.73], "Y": [2.79, 2.83, 2.85, 2.86], "F": [3.01]}, "guest_off_its_site_Å": 1.22, "largest_move_of_a_host_atom_Å": 1.25, "the_cell's_moment_μB": 0, "highest_filled_orbital": {"eV": 4.42, "percent_on_the_guest": 59}, "lowest_empty_orbital": {"eV": 8.74, "percent_on_the_guest": 7}}}}}, "structure": {"host": {"relaxed_in": "r²SCAN", "relaxed_by": "our DFT code", "cell": {"a": 3.796, "c": 18.899}, "sites": [["Y", "6c", 0, 0, 0.2415], ["O", "6c", 0, 0, 0.1213], ["F", "6c", 0, 0, 0.3695]], "starting_structure": "a measured one from the Crystallography Open Database"}, "defect_in_r²SCAN": {"supercell_vectors_Å": [[7.592, -6.575, 0.0], [-7.592, -2.192, 6.3], [-1.898, -7.671, -6.3]], "the_16_nearest_atoms_from_the_guest_by_charge_Å": {"+3": [["O", -1.55, 0.84, 0.01], ["O", 1.61, 0.78, -0.15], ["O", 0.06, -1.8, -0.2], ["O", -0.04, 0.04, -1.96], ["F", 0.06, -0.05, 2.09], ["F", 0.06, 2.48, 1.39], ["F", -2.17, -1.35, 1.43], ["F", 2.27, -1.36, 1.46], ["Y", 0.02, -2.24, -2.64], ["Y", 1.93, 1.08, -2.67], ["Y", -1.95, 1.09, -2.76], ["Y", -1.8, 3.36, 0.32], ["Y", 1.89, 3.36, 0.31], ["Y", -3.86, -0.14, 0.34], ["Y", 3.9, -0.1, 0.33], ["Y", -2.02, -3.38, 0.34]], "+2": [["O", -0.01, -1.83, -0.19], ["O", 1.6, 0.9, -0.17], ["O", -1.59, 0.92, -0.15], ["O", -0.02, 0.03, -1.97], ["F", 0.0, 0.01, 2.19], ["F", 0.02, 2.54, 1.42], ["F", -2.2, -1.3, 1.44], ["F", 2.2, -1.29, 1.46], ["Y", 0.0, -2.21, -2.61], ["Y", 1.91, 1.11, -2.63], ["Y", -1.94, 1.11, -2.65], ["Y", -1.83, 3.35, 0.31], ["Y", -3.84, -0.08, 0.33], ["Y", 3.85, -0.05, 0.32], ["Y", 1.86, 3.37, 0.32], ["Y", 2.01, -3.31, 0.35]], "+1": [["O", 0.05, -1.9, -0.26], ["O", 1.8, 0.74, -0.24], ["O", -1.79, 0.84, -0.22], ["O", -0.01, 0.0, -1.99], ["F", 0.02, -0.11, 2.25], ["F", 0.04, 2.25, 1.27], ["F", -2.18, -1.39, 1.41], ["F", 2.24, -1.42, 1.44], ["Y", -1.94, 1.01, -2.63], ["Y", 1.95, 1.0, -2.62], ["Y", 0.02, -2.26, -2.61], ["Y", -1.85, 3.2, 0.26], ["Y", 1.9, 3.22, 0.28], ["Y", -3.81, -0.15, 0.27], ["Y", 3.84, -0.15, 0.27], ["Y", 1.98, -3.36, 0.28]], "0": [["O", 0.0, 0.0, -2.0], ["O", -1.8, 1.04, -0.29], ["O", 1.81, 1.03, -0.3], ["O", 0.0, -2.09, -0.3], ["F", 0.0, 0.01, 2.28], ["F", -2.15, -1.24, 1.35], ["F", 2.15, -1.24, 1.36], ["F", 0.01, 2.5, 1.36], ["Y", -1.91, 1.1, -2.61], ["Y", 0.01, -2.21, -2.61], ["Y", 1.91, 1.11, -2.61], ["Y", -1.86, 3.29, 0.22], ["Y", -3.78, -0.03, 0.23], ["Y", 1.87, 3.29, 0.23], ["Y", 1.93, -3.26, 0.24], ["Y", -1.93, -3.27, 0.22]], "-1": [["O", -0.73, -1.83, -0.08], ["O", 1.22, 1.55, -0.08], ["O", -0.74, 0.44, -1.83], ["F", 1.14, -0.67, 1.63], ["Y", -0.73, -1.8, -2.35], ["Y", 1.19, 1.54, -2.36], ["Y", 3.12, 0.42, 0.5], ["Y", 1.22, -2.9, 0.52], ["F", -0.74, 0.45, 3.1], ["O", -2.83, 1.63, -0.11], ["F", -2.79, -0.76, 1.62], ["F", -0.72, 2.81, 1.64], ["O", 3.09, -1.77, -0.02], ["O", 1.19, -2.88, -1.75], ["O", 3.09, 0.43, -1.78], ["F", 1.17, -0.69, -3.38]], "-2": [["O", -0.88, 0.51, -1.76], ["O", -0.92, -1.83, 0.02], ["O", 1.12, 1.72, 0.02], ["F", 1.05, -0.61, 1.71], ["Y", -0.85, -1.7, -2.22], ["Y", 1.04, 1.6, -2.22], ["Y", 2.92, 0.5, 0.56], ["Y", 1.05, -2.77, 0.58], ["F", -0.88, 0.54, 3.18], ["O", 2.98, -1.7, 0.05], ["O", -2.99, 1.71, -0.01], ["O", 1.07, -2.82, -1.69], ["O", 2.98, 0.51, -1.72], ["F", -2.96, -0.68, 1.72], ["F", -0.88, 2.9, 1.74], ["F", 1.05, -0.62, -3.31]], "-3": [["O", 0.91, -1.88, 0.04], ["O", -1.2, 1.72, 0.1], ["O", 0.93, 0.52, -2.02], ["F", -1.39, -0.79, 1.93], ["Y", -1.03, 1.54, -2.14], ["Y", 0.83, -1.68, -2.17], ["Y", -1.05, -2.73, 0.59], ["Y", -2.9, 0.45, 0.62], ["F", 0.81, 0.49, 3.2], ["O", 2.94, 1.7, 0.02], ["O", -3.0, 0.49, -1.66], ["F", 2.92, -0.7, 1.76], ["O", -1.09, -2.85, -1.69], ["F", 0.85, 2.89, 1.78], ["O", -3.03, -1.75, 0.04], ["F", -1.14, -0.63, -3.3]], "-4": [["O", -2.06, 0.02, -0.04], ["O", 2.06, 0.03, -0.06], ["O", 0.01, -1.27, -2.4], ["Y", 1.71, 2.16, 0.49], ["Y", -1.77, 2.16, 0.48], ["Y", -1.78, -0.02, -2.26], ["Y", 1.78, 0.0, -2.26], ["F", -0.02, 2.29, 2.01], ["F", -0.03, -1.0, 3.0], ["O", 1.88, 2.24, -1.8], ["O", -1.91, 2.22, -1.84], ["O", -0.03, 3.48, -0.19], ["F", 2.08, -2.28, 1.61], ["F", -2.08, -2.29, 1.6], ["O", 0.02, -3.49, -0.17], ["F", 0.02, 1.18, -3.46]]}}}, "notes": {"on all the methods": ["Charges from +4 to −4 were calculated, in a supercell of 66 atoms whose images lie 10.0 Å apart. There, at one mean-value k-point, away from Γ, VASP relaxed 130 defect structures with PBEsol, and then, with r²SCAN, the best at each charge that the defect held. A relaxation stops, often at its first step in the second functional, once it is predicted to gain under 4 meV more in the first or 8 meV in the second (16 after its first step), and that gain is counted. One that runs out of steps may have up to 50 meV left. The size correction (after Kumagai and Oba) uses a static permittivity of 11.8 to 12.6 by axis. Of the structures in PBEsol, 56 began from random distortions, at charges of +3, +2, +1, 0, −1, −2, −3 and −4. Where PBEsol left other forms near the best there, the lowest few were relaxed in r²SCAN too. Last, 18 in PBEsol began from the best structure of a nearby charge. That stage, with its finds carried to nearby charges, lowered the first supercell's own state by 0.18 eV at −4.", "With r²SCAN, VASP also ran the states that are stable or nearly so in a larger supercell, of 132 atoms whose images lie 12.8 Å apart, but not every run there finished and came to rest. So they all keep the first cell's energies.", "An electron that might trap itself beside it wasn't sought.", "Only the nearest neighbours are listed, so longer bonds may be left out.", "Every value leaves out spin–orbit coupling, which in r²SCAN hardly changes the host's gap.", "The host was relaxed with its symmetry kept. On a coarser k-mesh that both codes took, VASP's gap with the supercell's PAW files differs from our DFT code's in HSE06 by −0.002 eV (+0.0%), and in DD-RSH-CAM by +0.013 eV (+0.2%).", "DD-RSH-CAM's share of exact exchange comes from the electronic permittivity in r²SCAN, and wasn't made self-consistent. Fitted to the screening in the random-phase approximation on r²SCAN's bands, its inverse range is 1.47 Å⁻¹.", "The search can still miss a lower structure. In 91 settled defects of a random sample, twelve further random starting structures at each charge that they held lowered the least energy at some Fermi level by over 0.1 eV in 11, in r²SCAN's first supercell. The median of those falls was 0.4 eV (17% of the gap), and the largest 1.9 eV. Counting unstable charges too, 27 of 424 states fell by over 0.1 eV. This record's values include no such further random structures.", "At a charge of −4, the stage with random starts replaced the search's earlier state, for a gain of under 0.5 eV. That earlier state didn't go on to any larger supercell or hybrid, where it could be the lower. ", "To scale any error here, 0.1 eV is 1.5% of this crystal's gap in HSE06. The tests and other runs of ours that the methods' notes cite mostly used earlier builds of the programs."], "on r²SCAN": ["Aligned by the mean electrostatic potential, HSE06's valence-band top lies 0.74 eV below r²SCAN's, and its conduction-band bottom 0.39 eV above r²SCAN's, whose gap is 5.50 eV with the supercell's settings. Unless it is said below, a deep level stays put while those edges move, so its depth changes by that edge's shift.", "At a charge of 0, with two unpaired electrons and 73% of the atoms' spin on one Rh, it has 4 O at 2.00 to 2.11 Å and 1 F at 2.28 Å, where Y had 4 O at 2.26 Å and 4 F at 2.43 Å (of which 3 F are now 2.83 Å away). At a charge of −1, with one unpaired electron and 80% of the atoms' spin on one Rh, it has 3 O at 1.97 to 2.02 Å and 1 F at 2.10 Å, where Y had 4 O at 2.26 Å and 4 F at 2.43 Å (of which 1 O is now 3.26 Å away and 3 F are now 3.22 to 3.33 Å away), and lies 1.0 Å off the site. At a charge of +1, with one unpaired electron and 63% of the atoms' spin on one Rh, it has 4 O at 1.92 to 1.99 Å and 2 F at 2.25 to 2.59 Å, where Y had 4 O at 2.26 Å and 4 F at 2.43 Å (of which 2 F are now 2.94 to 3.02 Å away), and lies 0.3 Å off the site. At a charge of +2, it has 4 O at 1.84 to 1.98 Å and 1 F at 2.19 Å, where Y had 4 O at 2.26 Å and 4 F at 2.43 Å (of which 3 F are now 2.91 to 2.94 Å away), and lies 0.3 Å off the site.", "At a charge of 0 the defect can capture an electron from the conduction-band bottom, which frees 3.72 eV. The atoms then move, by 9.8 amu^½ Å in mass-weighted distance, and give 1.86 eV to phonons, so the emission peaks at 1.86 eV. Of that relaxation, 0.44 eV is the correction for the cell's size, mostly for the ions' polarisation beyond it. The motion and its forces are only those within the cell. By the forces that set off that motion, the phonons' mean energy is 44 meV. That makes the band 0.67 eV wide at half its height in the cold, and 0.81 eV at 300 K. The two states' parabolas cross 0.47 eV up, which is the classical barrier to capture without light. Any error in HSE06's gap passes into these energies. Stiff modes rule the phonons' mean energy, and far softer ones the atoms' motion, so that Huang–Rhys factor can't be trusted. This isn't the light of a transition within Rh's own d or f shells, which wasn't calculated. The electron is taken from its band's edge, though by this method it first traps itself in this crystal, by perhaps 0.66 eV, which would lower the zero-phonon line by as much. In our tests of an earlier version of this method in GaN, emission peaks were 0.15 to 0.9 eV too low, or 4 to 26% of its gap.", "Where Rh has a partly filled d or f shell, its levels are less sure, since r²SCAN misplaces such a shell.", "F₂ and O₂ are taken as no richer than at 1000 K and 1 bar, and all else is at 0 K. With the Fermi level less than 0.66 eV above the valence-band top, or less than 1.96 eV below the conduction-band bottom, its energy is below zero, so it would form until it had pushed the Fermi level back.", "At a charge of +4, where it isn't stable, the last carriers may be the band's own, which only so small a cell holds near the defect. The size correction reaches 2.3 eV, so the energy at a charge of +4 and −4 is less sure. The level (+3/+2) lies inside r²SCAN's own valence band, and would leave the gap if it moved with that edge to HSE06's. By this method, the last hole at a charge of +3 is bound hardly more deeply, if at all, than one that traps itself in the perfect crystal, which gains 0.97 eV with its self-interaction avoided. So it may belong or pass to the host, and that charge may not be stable. By this method, but for the move of the conduction-band bottom to HSE06's, the last electron at a charge of −3 and −4 is bound hardly more deeply, if at all, than one that traps itself in the perfect crystal, which gains perhaps 0.66 eV with its self-interaction avoided. So it may belong or pass to the host, and those charges may not be stable. The charge −3 is stable by only 0.12 eV, which is within this method's error, so it may not be stable at all. Its structure at a charge of +3, −3 and −4 isn't described here, and may differ by bonds that are broken or made. HSE06 often makes so wide a gap too narrow, by a few tenths of an eV or, in the widest, by over 2 eV, so levels may lie further from one edge or both than is given, and one just inside the true gap may be missed. The edges' error also passes into the formation energies of charged states, and of those with a shallow or localised carrier.", "The chemical potentials rest on energies at 0 K in r²SCAN, by our DFT code, of the elements, the host and any competing phases, each relaxed within its symmetry and searched for lower magnetic states in small cells. Those phases were picked from lists of known and predicted crystals by earlier calculations and learned potentials' estimates, so one may have been missed. Unmeasured cells that seem to be only the host with a little of the guest weren't counted.", "The formation energy depends only on the difference between the two chemical potentials, and other pairs may give the same.", "The potentials depend on a compound of which our lists have no measured structure. If it isn't really so stable, the defect would usually cost less."], "on HSE06": ["Our DFT code then relaxed the perfect cell and ten of the defect's structures in HSE06, on the same lattice. The perfect cell's atoms moved by up to 0.01 Å, which gained 0.02 eV, and the defect's structures were given the same moves beforehand. The valence-band top and the gap of 6.64 eV are HSE06's by our DFT code for the crystal's own cell, whose atoms were relaxed likewise, but on a k-mesh and with its symmetry kept. That hardly changed the gap.", "At each structure's end our DFT code searched for a lower electronic state, with the net spin free. The atoms were held in that search, so it can miss a state that is lower only once they have moved. For the states that count it found none more than 0.03 eV lower.", "At a charge of +4 the defect was also relaxed from the structure and spin that it has in DD-RSH-CAM, which gave no clearly lower state that it holds tightly.", "Counting from the valence-band top, the study from r²SCAN's energies, in the same gap, has (+3/+2) at 0.36 eV; (+2/+1) at 1.75 eV; (+1/0) at 2.25 eV; (0/−1) at 2.92 eV; (−1/−2) at 3.76 eV; (−2/−3) at 5.73 eV; (−3/−4) at 5.96 eV.", "At a charge of 0, with two unpaired electrons and 71% of the atoms' spin on one Rh, it has 4 O at 1.97 to 2.11 Å and 1 F at 2.29 Å, where Y had 4 O at 2.26 Å and 4 F at 2.43 Å (of which 3 F are now 2.83 Å away). At a charge of +1, with one unpaired electron and 61% of the atoms' spin on one Rh, it has 4 O at 1.89 to 1.97 Å and 2 F at 2.27 to 2.60 Å, where Y had 4 O at 2.26 Å and 4 F at 2.43 Å (of which 2 F are now 2.97 to 3.03 Å away), and lies 0.3 Å off the site. At a charge of −1, with one unpaired electron and 81% of the atoms' spin on one Rh, it has 3 O at 1.97 to 2.01 Å and 1 F at 2.10 Å, where Y had 4 O at 2.26 Å and 4 F at 2.43 Å (of which 1 O is now 3.27 Å away and 3 F are now 3.23 to 3.32 Å away), and lies 1.0 Å off the site. At a charge of +2, it has 4 O at 1.81 to 1.95 Å and 1 F at 2.19 Å, where Y had 4 O at 2.26 Å and 4 F at 2.43 Å (of which 3 F are now 2.92 to 2.96 Å away), and lies 0.3 Å off the site.", "The defect's own relaxation in HSE06 gained 0.10 eV at +4, 0.09 eV at +3, 0.05 eV at +2, 0.02 eV at +1, 0.01 eV at 0, 0.01 eV at −1, 0.01 eV at −2, 0.01 eV at −3 and 0.01 eV at −4.", "At a charge of −2 the defect can capture a hole from the valence-band top, which frees 3.74 eV. The atoms then move, by 2.6 amu^½ Å in mass-weighted distance, and give 1.25 eV to phonons, so the emission peaks at 2.50 eV. Of that relaxation, 0.45 eV is the correction for the cell's size, mostly for the ions' polarisation beyond it. The motion and its forces are only those within the cell. By the forces that set off that motion, the phonons' mean energy is 60 meV, and so the Huang–Rhys factor is 21. That makes the band 0.64 eV wide at half its height in the cold, and 0.71 eV at 300 K. The two states' parabolas cross 1.2 eV up, which is the classical barrier to capture without light. Any error in HSE06's gap passes into these energies. Stiff modes rule the phonons' mean energy, so the Huang–Rhys factor is a lower bound. This isn't the light of a transition within Rh's own d or f shells, which wasn't calculated. This hybrid's light, as it's calculated here, wasn't checked against measurement.", "Where Rh has a partly filled d or f shell, its levels are less sure, since its starting structures and spins come from semilocal functionals, and a hybrid too can misplace such a shell. That near the valence-band top, and at so high a charge, (+3/+2) may not lie in the gap at all, given the error of the correction for the cell's size.", "The charge −3 is stable by only 0.10 eV, which is within this method's error, so it may not be stable at all. In the study in r²SCAN, the last hole at a charge of +3 is bound hardly more deeply, if at all, than one that traps itself in the perfect crystal, which gains 0.97 eV with its self-interaction avoided. So it may belong or pass to the host, and that charge may not be stable. In the study in r²SCAN, but for the move of the conduction-band bottom to HSE06's, the last electron at a charge of −3 and −4 is bound hardly more deeply, if at all, than one that traps itself in the perfect crystal, which gains perhaps 0.66 eV with its self-interaction avoided. So it may belong or pass to the host, and those charges may not be stable. HSE06 often makes so wide a gap too narrow, by a few tenths of an eV or, in the widest, by over 2 eV, so levels may lie further from one edge or both than is given, and one just inside the true gap may be missed.", "The search can miss holes that are trapped on separate anions, and the hybrid was given a further start for them only where its notes say so, on one choice of atoms. So a state with several holes may lie lower than any here, by some tenths of an eV or more, which would move or add levels on the valence band's side."], "on DD-RSH-CAM": ["Our DFT code then relaxed the perfect cell and ten of the defect's structures in DD-RSH-CAM, on the same lattice. The perfect cell's atoms moved by up to 0.01 Å, which gained 0.02 eV, and the defect's structures were given the same moves beforehand. The valence-band top and the gap of 8.52 eV are DD-RSH-CAM's by our DFT code for the crystal's own cell, whose atoms were relaxed likewise, but on a k-mesh and with its symmetry kept. That hardly changed the gap. DD-RSH-CAM's share of exact exchange falls from 100% at short range to 31% at long range, which is the inverse of the crystal's electronic permittivity, and is half way between at 0.3 Å.", "At a charge of +4, some of the holes are in a bond between the host's own O atoms. In DD-RSH-CAM the lowest such bond that we found in the perfect crystal, calculated likewise, has its own level (+2/0) 2.20 eV above the valence-band top. Whether a charge more positive than +3 is stable isn't known.", "At each structure's end our DFT code searched for a lower electronic state, with the net spin free. The atoms were held in that search, so it can miss a state that is lower only once they have moved. For the states that count it found none more than 0.03 eV lower.", "As the Fermi level rises through the gap, the defect's charge seems to go from +4 to +3, then +2, then +1, then 0, then −1, then −2, then −3, then −4. (+4/+3) isn't settled, and came out 1.13 eV above the valence-band top and 7.39 eV below the conduction-band bottom. (+3/+2) lies 1.14 eV above the valence-band top and 7.39 eV below the conduction-band bottom. (+2/+1) lies 2.62 eV above the valence-band top and 5.90 eV below the conduction-band bottom. (+1/0) lies 2.95 eV above the valence-band top and 5.58 eV below the conduction-band bottom. (0/−1) lies 3.72 eV above the valence-band top and 4.80 eV below the conduction-band bottom. (−1/−2) lies 5.14 eV above the valence-band top and 3.38 eV below the conduction-band bottom. (−2/−3) lies 7.04 eV above the valence-band top and 1.48 eV below the conduction-band bottom. (−3/−4) lies 7.66 eV above the valence-band top and 0.86 eV below the conduction-band bottom.", "Counting from the valence-band top, the study from r²SCAN's energies, in HSE06's gap of 6.6 eV, has (+3/+2) at 0.36 eV; (+2/+1) at 1.75 eV; (+1/0) at 2.25 eV; (0/−1) at 2.92 eV; (−1/−2) at 3.76 eV; (−2/−3) at 5.73 eV; (−3/−4) at 5.96 eV. That puts (+3/+2) 6.28 eV, (+2/+1) 4.89 eV, (+1/0) 4.38 eV, (0/−1) 3.72 eV, (−1/−2) 2.88 eV, (−2/−3) 0.91 eV and (−3/−4) 0.68 eV below HSE06's conduction-band bottom.", "At a charge of 0, with two unpaired electrons and 75% of the atoms' spin on one Rh, it has 4 O at 1.95 to 2.11 Å and 1 F at 2.28 Å, where Y had 4 O at 2.26 Å and 4 F at 2.43 Å (of which 3 F are now 2.84 Å away). At a charge of +1, with one unpaired electron and 64% of the atoms' spin on one Rh, it has 4 O at 1.87 to 1.96 Å and 1 F at 2.28 Å, where Y had 4 O at 2.26 Å and 4 F at 2.43 Å (of which 3 F are now 2.64 to 3.06 Å away), and lies 0.3 Å off the site. At a charge of +2, it has 4 O at 1.79 to 1.93 Å and 1 F at 2.18 Å, where Y had 4 O at 2.26 Å and 4 F at 2.43 Å (of which 3 F are now 2.96 to 2.99 Å away), and lies 0.3 Å off the site.", "The defect's own relaxation in DD-RSH-CAM gained 0.62 eV at +4, 0.28 eV at +3, 0.16 eV at +2, 0.09 eV at +1, 0.02 eV at 0, 0.03 eV at −1, 0.04 eV at −2, 0.06 eV at −3 and 0.06 eV at −4.", "At a charge of 0 the defect can capture an electron from the conduction-band bottom, which frees 4.80 eV. Of that relaxation, 0.48 eV is the correction for the cell's size, mostly for the ions' polarisation beyond it. The motion and its forces are only those within the cell. By the forces that set off that motion, the phonons' mean energy is 52 meV. That makes the band 0.77 eV wide at half its height in the cold, and 0.89 eV at 300 K. The two states' parabolas cross 0.88 eV up, which is the classical barrier to capture without light. Any error in DD-RSH-CAM's gap passes into these energies. Stiff modes rule the phonons' mean energy, and far softer ones the atoms' motion, so that Huang–Rhys factor can't be trusted. This isn't the light of a transition within Rh's own d or f shells, which wasn't calculated. This hybrid's light, as it's calculated here, wasn't checked against measurement.", "Where Rh has a partly filled d or f shell, its levels are less sure, since its starting structures and spins come from semilocal functionals, and a hybrid too can misplace such a shell.", "In the study in r²SCAN, the last hole at a charge of +3 is bound hardly more deeply, if at all, than one that traps itself in the perfect crystal, which gains 0.97 eV with its self-interaction avoided. So it may belong or pass to the host, and that charge may not be stable. In the study in r²SCAN, but for the move of the conduction-band bottom to HSE06's, the last electron at a charge of −3 and −4 is bound hardly more deeply, if at all, than one that traps itself in the perfect crystal, which gains perhaps 0.66 eV with its self-interaction avoided. So it may belong or pass to the host, and those charges may not be stable. In our tests on oxides of Zn, Cd or main-group metals, DD-RSH-CAM's gap was usually wider than the measured one, in nine of them by 0.7 eV on average. So this gap may be too wide, and levels may lie nearer one edge or both than is given.", "The search can miss holes that are trapped on separate anions, and the hybrid was given a further start for them only where its notes say so, on one choice of atoms. So a state with several holes may lie lower than any here, by some tenths of an eV or more, which would move or add levels on the valence band's side.", "No charge more positive than +4 was calculated, though it may reach one, so a level may be missing, and the formation energy too high."]}, "run_times": ["HSE06 single point, with a search for lower states, in our DFT code, 2 runs (66 atoms): 251 to 837 s each on 8 vCPUs (AMD EPYC, Intel Xeon).", "HSE06 relaxation, with a search for lower states, in our DFT code, 11 runs (66 atoms): 174 to 2,034 s each on 8 vCPUs (AMD EPYC, Intel Xeon).", "HSE06 band edges of the host in our DFT code (6 atoms): 12 s on 16 vCPUs (AMD EPYC).", "HSE06 relaxation of the host's own cell in our DFT code (6 atoms): 43 s on 8 vCPUs (AMD EPYC).", "HSE06 band edges of the host in our DFT code (6 atoms): 22 s on 8 vCPUs (AMD EPYC).", "DD-RSH-CAM single point, with a search for lower states, in our DFT code, 2 runs (66 atoms): 415 to 1,992 s each on 8 vCPUs (AMD EPYC).", "DD-RSH-CAM relaxation, with a search for lower states, in our DFT code, 11 runs (66 atoms): 368 to 6,416 s each on 8 vCPUs (AMD EPYC, Intel Xeon).", "DD-RSH-CAM band edges of the host in our DFT code (6 atoms): 27 s on 16 vCPUs (AMD EPYC).", "DD-RSH-CAM relaxation of the host's own cell in our DFT code (6 atoms): 59 s on 8 vCPUs (AMD EPYC).", "DD-RSH-CAM band edges of the host in our DFT code (6 atoms): 104 s on 8 vCPUs (Intel Xeon).", "HSE06 single point of a reference in our DFT code, 2 runs (1 to 2 atoms): 18 to 32 s each on 8 vCPUs (AMD EPYC).", "r²SCAN single point, with a search for lower states, in our DFT code, 9 runs (66 atoms): 31 to 176 s each on 8 vCPUs (AMD EPYC, Intel Xeon).", "r²SCAN single point of a reference in our DFT code, 2 runs (1 to 2 atoms): 7 s each on 8 vCPUs (AMD EPYC, Intel Xeon).", "G₀W₀ of the host in our DFT code (6 atoms): 42 s on 16 vCPUs (AMD EPYC).", "G₀W₀ of a doped supercell in our DFT code, 3 runs (66 atoms): 57 to 227 s each on 16 vCPUs (AMD EPYC, Intel Xeon)."]}